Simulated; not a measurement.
{"formula": "Sr3Ga2Ge4", "space_group": "C2/m", "property": "relaxed structure and formation energy", "method": {"name": "r²SCAN", "program": "dft", "known_error": "On alloys and other crystals with few anions or none in our tests, it missed measured formation enthalpies by 0.05 eV per atom and volumes by 1.5% on average. Its competing phases and elements may have used any of our builds. Put on one zero, their energies agreed within 0.13 meV per atom in nine of ten, but about one magnetic run in fifty ended in another state."}, "notes": ["A learned potential took the relaxation's first steps, and DFT finished it. No distortion of lower symmetry was looked for, except any that an order of spins or orbitals brings, so the crystal may be unstable against one.", "The hull is built from a list of measured and predicted phases of these elements, in the same method. Most of those were relaxed by a learned potential and then loosely by DFT, which in a few left the potential's cell as it was.", "The states at the Fermi level are averaged over about 0.1 eV.", "A label such as Sr1 counts that element's sites, in the structure's order.", "The formation energy is relative to fcc Sr (ferromagnetic in r²SCAN, unlike the real metal; the moments lower that metal by about 8 meV per Sr atom), α-Ga and diamond Ge.", "Our list of phases has no other structure of this formula, so none was compared."], "values": {"formation_energy_eV_per_atom": -0.578, "energy_above_hull_meV_per_atom": 37, "cohesive_energy_eV_per_atom": 3.53, "band_gap_eV": 0.0, "states_at_fermi_level_per_eV_per_atom": 0.07, "unenhanced_sommerfeld_coefficient_mJ_per_K2_per_mol_of_atoms": 0.17, "density_g_per_cm3": 5.2, "volume_Å3_per_atom": 24.58, "magnetic_order": "none", "dimensions_of_bonding": 3, "is_polar": false, "nearest_neighbours_Å": {"Ga–Ge": 2.52, "Ge–Ge": 2.62, "Sr–Ge": 3.09}, "neighbours": {"Sr1": "6 Ge (4 at 3.26 and 2 at 3.30 Å) [octahedron, angles 80 to 100°; 2 more Ge at 3.83 Å]", "Sr2": "7 Ge at 3.09 to 3.40 Å, 3 Ga (2 at 3.20 and 1 at 3.64 Å) and 1 Sr at 3.51 Å [1 more Ge at 3.82 Å]", "Ga": "4 Ge (2 at 2.52, 1 at 2.63 and 1 at 2.76 Å), 3 Sr (2 at 3.20 and 1 at 3.64 Å) and 2 Ga at 3.42 Å", "Ge1": "3 Ga (2 at 2.52 and 1 at 2.76 Å) and 5 Sr (1 at 3.30, 2 at 3.32 and 2 at 3.35 Å) [1 more Sr at 3.82 Å]", "Ge2": "2 Ge at 2.62 Å, 1 Ga at 2.63 Å and 5 Sr (1 at 3.09, 2 at 3.26 and 2 at 3.40 Å) [1 more Sr at 3.83 Å]"}, "lowest_mixture_of_other_formulas": [{"formula": "SrGaGe", "space_group": "P6_3/mmc", "share_of_atoms": 0.667, "formation_energy_eV_per_atom": -0.636, "structure_is_from": "the Materials Project"}, {"formula": "SrGe2", "space_group": "P-3m1", "share_of_atoms": 0.333, "formation_energy_eV_per_atom": -0.572, "structure_is_from": "the Materials Project"}], "energy_above_that_mixture_meV_per_atom": 37}, "structure": {"cell": {"a": 12.544, "b": 4.179, "c": 8.965, "beta": 109.71}, "sites": [["Sr", "2a", 0, 0, 0], ["Sr", "4i", 0.39, 0, 0.3161], ["Ga", "4i", 0.2971, 0, 0.6595], ["Ge", "4i", 0.1075, 0, 0.3908], ["Ge", "4i", 0.2911, 0, 0.9503]], "relaxed_in": "r²SCAN", "before_relaxation": {"source": "a guess, made by putting other elements into another crystal's structure, and relaxing or resizing it with learned potentials", "space_group": "C2/m", "cell": {"a": 12.503, "b": 4.173, "c": 9.026, "beta": 110.35}, "sites": [["Sr", "2a", 0, 0, 0], ["Sr", "4i", 0.3889, 0, 0.3154], ["Ga", "4i", 0.298, 0, 0.6588], ["Ge", "4i", 0.1074, 0, 0.394], ["Ge", "4i", 0.2898, 0, 0.9485]]}}, "notes_on_the_results": {"notes": ["The relaxed crystal is itself among the listed phases, one built by analogy with a form of Sr₃Al₂Ge₄.", "No moments survive from a start with parallel spins.", "It has no gap, as the valence and conduction bands overlap, by at least 0.25 eV."]}, "run_times": {"relaxation_and_ground_state": ["The learned potential PET-MAD, first guess at the structure, which DFT may not use (9 atoms): 13 s on 4 vCPUs (AMD EPYC).", "r²SCAN single point, 3 runs (9 atoms): from 11 s (144 k-points, light settings) to 24 s (144 k-points, spin-polarised, light settings) on 4 vCPUs, summing to 53 s.", "r²SCAN single point (9 atoms, 480 k-points): 14 s on 16 vCPUs (AMD EPYC).", "r²SCAN relaxation, 2 runs (9 atoms): 10 s (108 k-points, 8 steps) and 12 s (200 k-points, 5 steps) on 16 vCPUs (AMD EPYC).", "r²SCAN single point with band energies, 2 runs (9 atoms, 225 k-points): 8 s (bands at 38 k-points) and 18 s (bands at 282 k-points) on 16 vCPUs (AMD EPYC).", "r²SCAN single point with band energies (9 atoms, 225 k-points, bands at 11 k-points): 25 s on 4 vCPUs (Intel Xeon).", "Together these used 23 vCPU-minutes."]}}